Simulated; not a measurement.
{"formula": "Li3AmS3", "space_group": "R-3", "property": "magnetic ground state among collinear orders", "method": {"name": "r²SCAN", "program": "dft", "known_error": "On compounds of Ce, Yb and the actinides in our tests, it told rightly whether a magnet has a net moment or is an antiferromagnet in 29 of 41, and gave moments to 30 of 43 that have no magnetic order."}, "notes": ["The moments are spins alone, and a site's is that within a sphere whose radius is about 0.4 of its atom's shortest bond.", "The values with spin–orbit coupling rest on a further run, with no atom moved and the spins started along c. All the others leave it out.", "The polarisation is averaged over about 0.1 eV.", "Nearly all the compounds of Am from which the hull is built are copies of like elements' compounds, so a missing competing phase is likelier than usual.", "A partly filled 5f shell has several states in r²SCAN, and a calculation can end in one that is up to 0.1 eV per atom above the lowest, with another gap and another ranking of the magnetic orders. In our tests against measurement, r²SCAN bound trivalent americium too weakly, by about 0.8 eV for each Am atom, and tetravalent by 0.4. So it can make americium divalent where it really isn't.", "The moments on americium are the spins alone, without the orbital moment. In trivalent americium, the usual kind, the orbital moment cancels the spin, so americium may really have no moment.", "r²SCAN can give a metal moments that are too large, or that the real one lacks, and can choose the wrong order."], "caution": "Some of these results are doubtful; see the notes after them.", "structure": {"cell": {"a": 7.009, "c": 19.774}, "sites": [["Li", "18f", 0.0107, 0.3049, 0.1227], ["Am", "6c", 0, 0, 0.3339], ["S", "18f", 0.0048, 0.3677, 0.9144]], "relaxed_in": "r²SCAN", "starting_structure": "a guess, made by putting other elements into another crystal's structure, with its cell estimated from like compounds, by learned potentials and a fit to DFT's volumes"}, "values": {"magnetic_order": "ferromagnetic", "kind_of_order_is_decided_in_this_method": true, "net_moment_μB_per_formula_unit": 6.0, "magnetisation_T": 0.5, "site_moments_μB": {"Am": 5.87, "S": -0.07}, "spin_polarisation_at_fermi_level_percent": 100, "whole_band_gap_of_the_insulating_spin_eV": 4.13, "with_spin_orbit": {"sizes_of_spin_moments_μB": {"Am": 5.67}, "net_spin_moment_μB_per_formula_unit": 5.85}, "without_it_on_the_same_k_points": {"sizes_of_spin_moments_μB": {"Am": 5.87}, "net_spin_moment_μB_per_formula_unit": 6.0}, "list_of_orders": [{"order": "parallel spins", "energy_meV_per_magnetic_atom": 0}, {"order": "spins opposed in none of the Am–Am pairs at 4.05 Å and all at 6.57 Å", "energy_meV_per_magnetic_atom": 5.1}, {"order": "spins opposed in 1/3 of the Am–Am pairs at 4.05 Å and none at 6.57 Å", "energy_meV_per_magnetic_atom": 37}, {"order": "spins opposed in 1/3 of the Am–Am pairs at 4.05 Å and all at 6.57 Å", "energy_meV_per_magnetic_atom": 38}, {"order": "spins opposed in all of the Am–Am pairs at 4.05 Å and all at 6.57 Å", "energy_meV_per_magnetic_atom": 203}]}, "ground_state": {"method": "r²SCAN", "program": "dft", "energy_above_hull_meV_per_atom": 32}, "notes_on_the_results": {"notes": ["By their coarse meshes of k-points, the list's energies can be several meV off.", "This is the lowest state found from eight collinear starts. The list's distances and energies, per Am, are from rougher runs with fewer k-points, on the structure relaxed from parallel spins. With the full k-points, and relaxed only where that promised a gain, the best other state lies 4.8 meV per Am higher. The list leaves out further states, from +107 up.", "It is a half-metal, with its gap in the minority spin. r²SCAN puts the filled 5f levels of americium too high and the empty ones too low, which can close a gap, and then makes its magnetic order and spin polarisation unreliable.", "Spin–orbit coupling takes the ground state's density of states at the Fermi level from 0.21 to 0.56 per eV per atom. So large a change may come from a sharp peak, and is then unreliable."]}}